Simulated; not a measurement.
{"material": "Ba on CdSe(000-1)", "family": "semiconductors under one contact", "design": {"semiconductor": "CdSe", "face": "(000-1)", "contact": "Ba"}, "name": "Ba on CdSe(000-1)", "semiconductor": "CdSe", "semiconductor_face": "(000-1)", "contact": "Ba", "contact_structure": "bcc", "contact_space_group": "Im-3m", "spin": "none, so any magnetic order is left out", "terminating_element": null, "segregated_element": null, "method": "Periodic cells of alternating semiconductor and contact, each with two interfaces and its own orientation of the contact, which takes the strain. The learned potential PET-MAD chose each cell's endings and arrangement. Our DFT code then relaxed all but the semiconductor's middle in r²SCAN (PAW, 480 eV). A barrier joins r²SCAN's Fermi level to the bulk's HSE06 band edges through the electrostatic potential in that middle, with spin–orbit coupling in the valence edge. It is the named face's, and the interface energy is the mean of that face's and the opposite one's. The interface energy is against the bulk semiconductor and the strained contact, whose strain energy is the learned potential's, at the chemical potentials given, which are in the middle of any range that is left free, and against the pure element for any added atoms. That with no reservoir has each cell at the potentials that favour it least, of those that the two crystals allow. A relaxation has settled once its forces are under 0.12 eV/Å and the next step promises under 0.03 eV, or once they are under 0.35 eV/Å and two steps have gained under 0.03 eV.", "check_against_measurements": {"summary": "The calculated electron barriers were compared with 84 published values, for cleanly laid metals and a few silicides on 16 semiconductors, and their difference between two semiconductors under one contact was 0.42 eV off (root mean square), or 0.38 eV without two partly finished cases. Diamond, SiC, GaN and ZnO were then set aside, as their barriers had been 0.6 to 1.2 eV off in separate checks of changing the contact, and on the other eleven it was 0.30 eV off, against 0.58 eV for predicting none, with barriers that were 0.16 eV too low on average, and nearly 0.4 eV on ZnS, ZnTe and CdTe. The difference between two contacts on one III–V crystal was worse than predicting none, and so was that between two nitrides or other such compounds on Si or Ge. On Ge, counting a later comparison, six of the seven contacts that were calculated under 0.35 eV measure 0.49 to 0.60. The ordered alloys, InAs, GaSb, AlSb, AlP, BP, BAs, BeTe, CdSe, the polar faces of CdS, compound contacts on any of these but Si and Ge, hole barriers, interface energies and the effect of changing the face are unchecked.", "properties": {"electron barrier": {"bar": "missed, with an error in a change of 0.42 eV, against a bar of 0.40 and 1.50 for predicting no change, once two partly finished cases are counted", "least_change_taken_as_resolved": "0.45 eV"}}, "failed": {"a barrier's change between two contacts on one III–V crystal": "an error in a change of 0.22 eV, against a bar of 0.40 and 0.17 for predicting no change", "a barrier's change between two nitrides or other such compounds on Si or Ge": "an error in a change of 0.36 eV, against a bar of 0.40 and 0.26 for predicting no change"}}, "notes": ["on this polar face the barrier is rough, as the potential's slope in the semiconductor's middle is followed in a straight line to the face", "every interface is clean and at 0 K; the search lets the outer 3 to 4 Å of each crystal mix, which for a reactive metal can take up most or all of the contact, as that may be only 11 Å thick", "the search is short and can miss the lowest arrangement, and the barriers have no image lowering or band bending", "the k-mesh is shifted to leave out the zone's centre, so states at a band's very edge aren't sampled; a negative barrier means that the Fermi level lies in the band, and its size is rough", "VASP supplied the band edges' small steps from the k-mesh to the true extrema, and the spin–orbit shift", "the search could add or remove outer atoms, so the element that meets the contact needn't be the one that usually ends this face"], "caution": "Some of these results are doubtful; see the notes after them.", "electron_barrier_eV": -0.78, "hole_barrier_eV": 2.19, "hse06_band_gap_eV": 1.41, "interface_energy_J_per_m2": -3.99, "interface_energy_with_no_reservoir_J_per_m2": -3.57, "values_are": "means over the cells", "cells_without_a_result": 0, "barrier_standard_error_eV": 0.1, "barrier_standard_error_is": "from the 0.14 eV by which such a contact's cells usually scatter", "chemical_potentials_against_the_elements_eV": {"Cd": -0.76, "Se": -0.76, "Ba": 0.0}, "cells": [{"contact_face": "(100)", "contact_strains_percent": [5.1, 1.1], "area_angstrom2": 81.8, "formula": "Ba17Cd38Se44", "electron_barrier_eV": -0.72, "hole_barrier_eV": 2.13, "interface_energy_J_per_m2": -4.11, "rough_electron_barrier_at_the_opposite_face_eV": -0.25, "depth_of_the_deepest_atom_whose_bonding_differs_from_the_bulks_angstrom": 3.5, "k_mesh": [4, 4, 1], "largest_force_eV_per_angstrom": 0.108, "relaxation_settled": true, "thickest_mixed_layer_angstrom": 7.9, "contact_atoms": 17, "contact_atoms_over_3.6_angstrom_from_the_semiconductors": 0, "structure_from_the_learned_potential": {"lattice_angstrom": [[6.519, 3.764, 0.0], [-8.692, 7.528, 0.0], [-1.979, -1.735, 40.909]], "species": ["Se", "Se", "Se", "Ba", "Ba", "Ba", "Se", "Se", "Cd", "Se", "Ba", "Ba", "Se", "Cd", "Cd", "Cd", "Cd", "Cd", "Cd", "Cd", "Se", "Se", "Se", "Se", "Se", "Cd", "Cd", "Cd", "Cd", "Cd", "Se", "Se", "Se", "Se", "Se", "Cd", "Cd", "Cd", "Cd", "Cd", "Se", "Se", "Se", "Se", "Se", "Cd", "Cd", "Cd", "Cd", "Cd", "Se", "Se", "Se", "Se", "Se", "Cd", "Cd", "Cd", "Cd", "Cd", "Se", "Se", "Se", "Se", "Se", "Cd", "Cd", "Cd", "Cd", "Cd", "Se", "Se", "Se", "Se", "Se", "Ba", "Ba", "Ba", "Cd", "Cd", "Se", "Cd", "Cd", "Cd", "Ba", "Se", "Ba", "Se", "Ba", "Se", "Se", "Se", "Ba", "Ba", "Ba", "Se", "Ba", "Ba", "Ba"], "cartesian_positions_angstrom": [[-5.327, 8.705, -18.269], [-0.523, 7.342, -18.372], [-3.67, 4.996, -15.264], [-1.837, 2.217, -15.227], [-5.74, 8.73, -15.095], [-0.344, 7.29, -15.186], [1.008, 4.005, -15.191], [-2.018, 10.652, -15.119], [-8.442, 7.543, -12.448], [-5.398, 7.993, -12.027], [-4.004, 5.185, -12.089], [0.545, 4.362, -11.966], [-0.348, 7.361, -12.064], [-2.172, 1.973, -11.754], [3.814, 3.059, -11.683], [6.532, 3.702, -9.646], [-2.059, 3.676, -9.448], [-0.079, 7.512, -9.378], [2.515, 3.799, -9.179], [-4.494, 7.673, -9.243], [2.029, 1.293, -8.408], [-4.322, 5.043, -8.634], [-2.212, 8.796, -8.486], [4.615, 5.047, -8.298], [0.14, 4.991, -8.535], [2.173, 1.255, -5.757], [-4.346, 5.018, -5.757], [-2.173, 8.782, -5.757], [4.346, 5.018, -5.757], [0.0, 5.018, -5.757], [-4.346, 7.528, -4.877], [-2.173, 3.764, -4.877], [0.0, 7.528, -4.877], [0.0, 0.0, -4.877], [2.173, 3.764, -4.877], [-4.346, 7.528, -2.212], [-2.173, 3.764, -2.212], [0.0, 7.528, -2.212], [0.0, 0.0, -2.212], [2.173, 3.764, -2.212], [2.173, 1.255, -1.332], [-4.346, 5.018, -1.332], [-2.173, 8.782, -1.332], [4.346, 5.018, -1.332], [0.0, 5.018, -1.332], [2.173, 1.255, 1.332], [-4.346, 5.018, 1.332], [-2.173, 8.782, 1.332], [4.346, 5.018, 1.332], [0.0, 5.018, 1.332], [-4.346, 7.528, 2.212], [-2.173, 3.764, 2.212], [0.0, 7.528, 2.212], [0.0, 0.0, 2.212], [2.173, 3.764, 2.212], [-4.346, 7.528, 4.877], [-2.173, 3.764, 4.877], [0.0, 7.528, 4.877], [0.0, 0.0, 4.877], [2.173, 3.764, 4.877], [2.173, 1.255, 5.757], [-4.346, 5.018, 5.757], [-2.173, 8.782, 5.757], [4.346, 5.018, 5.757], [0.0, 5.018, 5.757], [2.179, 1.27, 8.34], [-4.35, 4.942, 8.358], [-2.1, 8.705, 8.371], [4.298, 5.1, 8.361], [-0.066, 5.059, 8.369], [-2.183, 3.779, 9.405], [0.03, 7.525, 9.46], [-4.367, 7.503, 9.381], [2.138, 3.758, 9.411], [0.027, 0.01, 9.495], [-4.383, 9.972, 11.414], [-6.24, 6.07, 11.698], [-0.15, 2.733, 11.6], [0.938, 6.226, 12.843], [-1.957, 7.135, 13.107], [2.096, 1.375, 13.396], [-3.31, 4.574, 13.469], [3.544, 5.208, 13.839], [-2.303, 10.794, 14.089], [-4.518, 8.484, 15.962], [-2.224, 5.596, 16.17], [-0.304, 2.713, 16.07], [2.431, 4.401, 16.299], [0.611, 7.362, 16.238], [-7.271, 6.645, 16.368], [-4.334, 8.789, 19.349], [-0.733, 2.361, 19.314], [-2.592, 5.435, 19.31], [2.81, 4.405, 19.325], [-7.61, 6.975, 19.412], [1.021, 7.393, 19.432], [-4.215, 8.438, 22.537], [0.687, 7.768, 22.56], [-0.597, 2.523, 22.529]]}, "structure_relaxed_in_r2scan": {"lattice_angstrom": [[6.519, 3.764, 0.0], [-8.692, 7.528, 0.0], [-1.974, -1.738, 40.929]], "species": ["Se", "Se", "Se", "Ba", "Ba", "Ba", "Se", "Se", "Cd", "Se", "Ba", "Ba", "Se", "Cd", "Cd", "Cd", "Cd", "Cd", "Cd", "Cd", "Se", "Se", "Se", "Se", "Se", "Cd", "Cd", "Cd", "Cd", "Cd", "Se", "Se", "Se", "Se", "Se", "Cd", "Cd", "Cd", "Cd", "Cd", "Se", "Se", "Se", "Se", "Se", "Cd", "Cd", "Cd", "Cd", "Cd", "Se", "Se", "Se", "Se", "Se", "Cd", "Cd", "Cd", "Cd", "Cd", "Se", "Se", "Se", "Se", "Se", "Cd", "Cd", "Cd", "Cd", "Cd", "Se", "Se", "Se", "Se", "Se", "Ba", "Ba", "Ba", "Cd", "Cd", "Se", "Cd", "Cd", "Cd", "Ba", "Se", "Ba", "Se", "Ba", "Se", "Se", "Se", "Ba", "Ba", "Ba", "Se", "Ba", "Ba", "Ba"], "cartesian_positions_angstrom": [[-5.294, 8.632, -18.266], [-0.529, 7.349, -18.38], [-3.711, 5.02, -15.22], [-1.811, 2.286, -15.426], [-5.746, 8.759, -15.089], [-0.324, 7.364, -15.19], [1.054, 4.048, -15.214], [-1.976, 10.62, -15.114], [-8.545, 7.555, -12.481], [-5.414, 8.032, -11.978], [-4.013, 5.223, -12.062], [0.589, 4.313, -12.014], [-0.282, 7.325, -12.028], [-2.045, 1.991, -11.883], [3.859, 3.074, -11.565], [6.486, 3.689, -9.642], [-2.07, 3.659, -9.546], [-0.071, 7.496, -9.353], [2.481, 3.793, -9.177], [-4.534, 7.673, -9.225], [1.988, 1.269, -8.368], [-4.34, 5.059, -8.589], [-2.232, 8.768, -8.468], [4.587, 5.061, -8.282], [0.125, 4.987, -8.48], [2.173, 1.255, -5.757], [-4.346, 5.018, -5.757], [-2.173, 8.782, -5.757], [4.346, 5.018, -5.757], [0.0, 5.018, -5.757], [-4.346, 7.528, -4.877], [-2.173, 3.764, -4.877], [0.0, 7.528, -4.877], [0.0, 0.0, -4.877], [2.173, 3.764, -4.877], [-4.346, 7.528, -2.212], [-2.173, 3.764, -2.212], [0.0, 7.528, -2.212], [0.0, 0.0, -2.212], [2.173, 3.764, -2.212], [2.173, 1.255, -1.332], [-4.346, 5.018, -1.332], [-2.173, 8.782, -1.332], [4.346, 5.018, -1.332], [0.0, 5.018, -1.332], [2.173, 1.255, 1.332], [-4.346, 5.018, 1.332], [-2.173, 8.782, 1.332], [4.346, 5.018, 1.332], [0.0, 5.018, 1.332], [-4.346, 7.528, 2.212], [-2.173, 3.764, 2.212], [0.0, 7.528, 2.212], [0.0, 0.0, 2.212], [2.173, 3.764, 2.212], [-4.346, 7.528, 4.877], [-2.173, 3.764, 4.877], [0.0, 7.528, 4.877], [0.0, 0.0, 4.877], [2.173, 3.764, 4.877], [2.173, 1.255, 5.757], [-4.346, 5.018, 5.757], [-2.173, 8.782, 5.757], [4.346, 5.018, 5.757], [0.0, 5.018, 5.757], [2.177, 1.281, 8.371], [-4.375, 4.961, 8.383], [-2.11, 8.748, 8.404], [4.316, 5.085, 8.394], [-0.065, 5.054, 8.397], [-2.203, 3.788, 9.384], [0.014, 7.523, 9.451], [-4.362, 7.522, 9.37], [2.133, 3.762, 9.388], [0.021, 0.025, 9.491], [-4.395, 10.01, 11.472], [-6.148, 6.062, 11.728], [-0.194, 2.827, 11.671], [1.094, 6.191, 12.767], [-1.994, 7.109, 13.002], [2.056, 1.347, 13.358], [-3.342, 4.575, 13.645], [3.578, 5.161, 13.873], [-2.217, 10.691, 14.066], [-4.544, 8.548, 16.004], [-2.212, 5.588, 16.164], [-0.335, 2.678, 16.144], [2.449, 4.38, 16.324], [0.599, 7.346, 16.231], [-7.268, 6.674, 16.392], [-4.27, 8.759, 19.335], [-0.736, 2.346, 19.322], [-2.643, 5.462, 19.312], [2.823, 4.414, 19.407], [-7.662, 6.88, 19.441], [1.018, 7.454, 19.408], [-4.291, 8.484, 22.54], [0.744, 7.656, 22.569], [-0.628, 2.556, 22.523]]}}, {"contact_face": "(211)", "contact_strains_percent": [5.1, -0.9], "area_angstrom2": 65.4, "formula": "Ba15Cd30Se34", "electron_barrier_eV": -0.83, "hole_barrier_eV": 2.25, "interface_energy_J_per_m2": -3.86, "rough_electron_barrier_at_the_opposite_face_eV": -0.16, "depth_of_the_deepest_atom_whose_bonding_differs_from_the_bulks_angstrom": 4.4, "k_mesh": [4, 4, 1], "largest_force_eV_per_angstrom": 0.038, "relaxation_settled": true, "thickest_mixed_layer_angstrom": 5.9, "contact_atoms": 15, "contact_atoms_over_3.6_angstrom_from_the_semiconductors": 0, "structure_from_the_learned_potential": {"lattice_angstrom": [[8.692, 0.0, 0.0], [4.346, 7.528, 0.0], [-3.706, -4.624, 39.042]], "species": ["Se", "Se", "Ba", "Se", "Se", "Ba", "Ba", "Ba", "Se", "Cd", "Cd", "Cd", "Cd", "Cd", "Cd", "Se", "Se", "Se", "Se", "Cd", "Cd", "Cd", "Cd", "Se", "Se", "Se", "Se", "Cd", "Cd", "Cd", "Cd", "Se", "Se", "Se", "Se", "Cd", "Cd", "Cd", "Cd", "Se", "Se", "Se", "Se", "Cd", "Cd", "Cd", "Cd", "Se", "Se", "Se", "Se", "Cd", "Cd", "Cd", "Cd", "Se", "Se", "Se", "Se", "Ba", "Ba", "Cd", "Cd", "Cd", "Se", "Se", "Ba", "Cd", "Ba", "Ba", "Se", "Se", "Se", "Ba", "Ba", "Ba", "Ba", "Ba", "Ba"], "cartesian_positions_angstrom": [[9.186, 5.045, -17.38], [2.727, 1.3, -17.193], [7.01, 6.226, -14.771], [3.989, 7.056, -14.536], [5.917, 3.182, -14.39], [9.187, 2.566, -14.509], [6.173, 0.874, -12.05], [4.012, 4.754, -11.946], [9.749, 5.464, -13.328], [2.401, 0.871, -11.798], [7.561, 5.592, -11.37], [0.17, 0.213, -9.975], [6.608, 3.624, -9.614], [4.187, 0.093, -9.435], [10.926, 3.891, -8.376], [6.538, 1.171, -8.572], [8.643, 5.07, -8.371], [2.079, 1.326, -8.349], [4.472, 5.127, -8.558], [6.519, 1.255, -5.757], [8.692, 5.018, -5.757], [2.173, 1.255, -5.757], [4.346, 5.018, -5.757], [0.0, 0.0, -4.877], [2.173, 3.764, -4.877], [4.346, 0.0, -4.877], [6.519, 3.764, -4.877], [0.0, 0.0, -2.212], [2.173, 3.764, -2.212], [4.346, 0.0, -2.212], [6.519, 3.764, -2.212], [6.519, 1.255, -1.332], [8.692, 5.018, -1.332], [2.173, 1.255, -1.332], [4.346, 5.018, -1.332], [6.519, 1.255, 1.332], [8.692, 5.018, 1.332], [2.173, 1.255, 1.332], [4.346, 5.018, 1.332], [0.0, 0.0, 2.212], [2.173, 3.764, 2.212], [4.346, 0.0, 2.212], [6.519, 3.764, 2.212], [0.0, 0.0, 4.877], [2.173, 3.764, 4.877], [4.346, 0.0, 4.877], [6.519, 3.764, 4.877], [6.519, 1.255, 5.757], [8.692, 5.018, 5.757], [2.173, 1.255, 5.757], [4.346, 5.018, 5.757], [6.424, 1.195, 8.344], [8.727, 5.144, 8.366], [2.223, 1.214, 8.385], [4.348, 4.986, 8.347], [6.587, 3.735, 9.282], [8.651, -0.019, 9.351], [4.346, 0.03, 9.561], [10.849, 3.769, 9.449], [10.896, 6.288, 11.661], [8.652, 2.391, 11.506], [5.141, 4.261, 11.609], [3.561, 1.926, 12.625], [6.151, 6.896, 12.822], [8.745, 4.853, 13.458], [7.049, 0.944, 14.034], [5.985, 3.804, 14.85], [0.495, -0.141, 15.643], [8.684, 7.201, 15.618], [10.316, 3.303, 15.787], [11.194, 6.088, 17.363], [4.318, 2.394, 17.384], [7.79, 4.422, 17.422], [7.175, 1.474, 18.622], [5.097, 5.244, 18.856], [2.971, 1.537, 20.051], [9.544, 5.234, 19.979], [8.491, -0.264, 22.775], [6.405, 3.367, 22.858]]}, "structure_relaxed_in_r2scan": {"lattice_angstrom": [[8.692, 0.0, 0.0], [4.346, 7.528, 0.0], [-3.682, -4.616, 39.071]], "species": ["Se", "Se", "Ba", "Se", "Se", "Ba", "Ba", "Ba", "Se", "Cd", "Cd", "Cd", "Cd", "Cd", "Cd", "Se", "Se", "Se", "Se", "Cd", "Cd", "Cd", "Cd", "Se", "Se", "Se", "Se", "Cd", "Cd", "Cd", "Cd", "Se", "Se", "Se", "Se", "Cd", "Cd", "Cd", "Cd", "Se", "Se", "Se", "Se", "Cd", "Cd", "Cd", "Cd", "Se", "Se", "Se", "Se", "Cd", "Cd", "Cd", "Cd", "Se", "Se", "Se", "Se", "Ba", "Ba", "Cd", "Cd", "Cd", "Se", "Se", "Ba", "Cd", "Ba", "Ba", "Se", "Se", "Se", "Ba", "Ba", "Ba", "Ba", "Ba", "Ba"], "cartesian_positions_angstrom": [[9.221, 5.082, -17.444], [2.725, 1.323, -17.23], [7.025, 6.222, -14.83], [4.023, 7.077, -14.546], [5.918, 3.196, -14.409], [9.18, 2.574, -14.452], [6.155, 0.872, -12.041], [4.036, 4.767, -11.983], [9.752, 5.469, -13.324], [2.404, 0.912, -11.821], [7.579, 5.61, -11.373], [0.158, 0.17, -9.927], [6.613, 3.615, -9.626], [4.169, 0.043, -9.405], [10.93, 3.882, -8.417], [6.511, 1.158, -8.55], [8.627, 5.033, -8.356], [2.068, 1.312, -8.347], [4.48, 5.123, -8.509], [6.519, 1.255, -5.757], [8.692, 5.018, -5.757], [2.173, 1.255, -5.757], [4.346, 5.018, -5.757], [0.0, 0.0, -4.877], [2.173, 3.764, -4.877], [4.346, 0.0, -4.877], [6.519, 3.764, -4.877], [0.0, 0.0, -2.212], [2.173, 3.764, -2.212], [4.346, 0.0, -2.212], [6.519, 3.764, -2.212], [6.519, 1.255, -1.332], [8.692, 5.018, -1.332], [2.173, 1.255, -1.332], [4.346, 5.018, -1.332], [6.519, 1.255, 1.332], [8.692, 5.018, 1.332], [2.173, 1.255, 1.332], [4.346, 5.018, 1.332], [0.0, 0.0, 2.212], [2.173, 3.764, 2.212], [4.346, 0.0, 2.212], [6.519, 3.764, 2.212], [0.0, 0.0, 4.877], [2.173, 3.764, 4.877], [4.346, 0.0, 4.877], [6.519, 3.764, 4.877], [6.519, 1.255, 5.757], [8.692, 5.018, 5.757], [2.173, 1.255, 5.757], [4.346, 5.018, 5.757], [6.425, 1.207, 8.365], [8.713, 5.138, 8.394], [2.202, 1.23, 8.409], [4.347, 4.99, 8.376], [6.565, 3.746, 9.305], [8.647, -0.015, 9.337], [4.33, 0.046, 9.551], [10.855, 3.775, 9.452], [10.879, 6.323, 11.696], [8.645, 2.398, 11.51], [5.121, 4.34, 11.677], [3.592, 1.872, 12.504], [6.148, 6.899, 12.848], [8.718, 4.869, 13.44], [7.083, 0.937, 14.059], [5.974, 3.769, 14.862], [0.494, -0.201, 15.672], [8.654, 7.167, 15.659], [10.333, 3.31, 15.774], [11.151, 6.074, 17.391], [4.321, 2.384, 17.372], [7.815, 4.388, 17.433], [7.188, 1.466, 18.595], [5.102, 5.24, 18.823], [2.989, 1.548, 20.066], [9.523, 5.234, 20.019], [8.507, -0.25, 22.815], [6.431, 3.4, 22.875]]}}], "notes_on_the_results": {"notes": ["in cells 1 and 2 the two interfaces together are rich in the semiconductor's anions, as the search could choose among a face's endings and add atoms; a real contact with fewer to draw on could have another barrier", "in cells 1 and 2 none of the contact's atoms is clear of the semiconductor's, so the Fermi level is the reacted layer's, which needn't be a metal", "at electron barriers under 0.16 eV the Fermi level is inside r²SCAN's own conduction band, whose electrons may hold the barrier up", "in all of its cells the two crystals have mixed, so the interface isn't abrupt: the barrier there is that of the mixed layer found, and not of the contact's own crystal and face, and the interface energy includes the heat of that reaction, as far as this thin cell and short search let it go", "the search could add or remove atoms at the chemical potentials given, as if from a reservoir, and the interface energy includes what that gained; had the two crystals been their only source, with pure elements left over, the same cells would give −3.57 J/m², or less if those elements reacted in turn", "the calculated gap is 0.2 to 0.4 eV narrower than the measured one"]}, "run_times": ["structure search with the learned potential PET-MAD, 3 runs (79 to 121 atoms): 410 to 494 s each on 16 vCPUs (AMD EPYC).", "r²SCAN relaxation in our DFT code, 2 runs (79 to 99 atoms): 91 to 178 s each on 16 vCPUs (AMD EPYC).", "r²SCAN single point in our DFT code (99 atoms): 1,874 s on 16 vCPUs (Intel Xeon).", "r²SCAN single point in our DFT code (79 atoms): 173 s on 16 vCPUs (Intel Xeon)."]}